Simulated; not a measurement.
{"formula": "RuAl", "space_group": "Pm-3m", "property": "relaxed structure and ground state", "method": {"name": "PBE+D3", "program": "dft", "in_general": "The crystal is relaxed with density functional theory in a plane-wave PAW code, using PBE+D3, with spin. That is PBE, a GGA functional, with the D3(BJ) correction for dispersion forces. DFT starts from a learned potential's guess (PET-MAD or PET-OMat) where that lies near the starting structure, and from the starting structure too where the guess goes far. A few collinear magnetic orders are tried wherever a moment survives, and the relaxation keeps the starting symmetry unless such an order lowers it. All this is at 0 K, for perfectly ordered crystals, without zero-point energy, spin–orbit coupling or a Hubbard U."}, "values": {"volume_Å3_per_atom": 13.14, "density_g_per_cm3": 8.09, "formation_energy_eV_per_atom": -0.672, "band_gap_eV": 0.0, "magnetic_order": "none"}, "structure": {"cell": {"a": 2.973}, "sites": [["Ru", "1a", 0, 0, 0], ["Al", "1b", 0.5, 0.5, 0.5]], "relaxed_in": "PBE+D3", "starting_structure": "a measured one from the Crystallography Open Database", "before_relaxation": {"space_group": "Pm-3m", "cell": {"a": 2.992}, "sites": [["Ru", "1a", 0, 0, 0], ["Al", "1b", 0.5, 0.5, 0.5]]}}, "measured": ["Measured at an unlisted temperature: a = 2.992 Å (Acta Metallurgica 41, 863, 1993; COD 1527371). The relaxed volume is 1.9% smaller."], "notes_on_the_results": {"notes": ["Relaxed RuAl: space group Pm-3m, 2 atoms in the primitive cell, 13.14 Å³ per atom, 8.09 g/cm³", "Neighbours: Ru has 8 Al at 2.57 Å and 6 Ru at 2.97 Å. Al has 8 Ru at 2.57 Å and 6 Al at 2.97 Å.", "Formation energy: −0.672 eV per atom, from hcp Ru (space group P6_3/mmc) and fcc Al (space group Fm-3m).", "Magnetism: no moments. No lower state came from starting with parallel or opposed spins.", "Band gap (PBE+D3): none, so it is a metal. The density of states at the Fermi level, averaged over about 0.1 eV, is 0.79 per eV per atom."]}, "run_times": {"this_calculation": ["PBE+D3 single point, 7 runs: from 1 s (2 atoms, 500 k-points, spin-polarised) to 3 s (4 atoms, 1,024 k-points, spin-polarised, light settings) on 4 vCPUs (AMD EPYC), summing to 13 s.", "PBE+D3 relaxation, 2 runs (2 atoms, 4 steps): 3 s (3,456 k-points) and 4 s (8,788 k-points) on 4 vCPUs (AMD EPYC).", "PBE+D3 single point with band energies (2 atoms, 13×13×13 k-mesh, bands at 288 k-points): 1 s on 4 vCPUs (AMD EPYC).", "s-dftd3, D3 dispersion energies at several volumes (2 atoms): 1 s on 4 vCPUs (Intel Xeon).", "Together these used 88 vCPU-seconds."]}}